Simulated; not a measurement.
{"formula": "NiIrTe6", "space_group": "R-3", "property": "Mössbauer parameters", "of": {"nucleus": "193Ir"}, "method": {"name": "r²SCAN", "program": "dft", "known_error": "These runs use's own PAW data, which differ from the ground state's."}, "notes": ["Spin–orbit coupling is left out, which can move the gradients at and beside Ir and Te. In our tests it moved some heavy elements' by next to nothing, and Bi's in Bi₂Se₃ by over half."], "values": {"sites": {"Ir": {"isomer_shift_mm_per_s": -0.63, "quadrupole_splitting_mm_per_s": -0.34, "Vzz_1e21_V_per_m2": -2.21, "asymmetry": 0, "Vzz_axis": "along c"}}}, "structure": {"cell": {"a": 6.518, "c": 16.079}, "sites": [["Ni", "3a", 0, 0, 0], ["Ir", "3b", 0, 0, 0.5], ["Te", "18f", 0.0035, 0.3095, 0.7485]], "relaxed_in": "r²SCAN", "starting_structure": "a calculated one from the Alexandria database"}, "ground_state": {"method": "r²SCAN", "program": "dft", "energy_above_hull_meV_per_atom": 122, "magnetic_order": "none"}, "notes_on_the_results": {"notes": ["The parameters are for atoms at rest. Velocities are for the γ ray of 73 keV. The splitting has the sign of eQVzz, for the ground level's tabulated quadrupole moment Q of +751 mb (Stone, IAEA, INDC(NDS)-0833, 2021).", "At Ir, a coarser mesh of k-points changes the quadrupole splitting by 0.03 mm/s.", "By Löwdin's projections in the DFT code, Ir's d orbitals hold 8.12 electrons, and dxy + dx²−y² − (dxz + dyz)/2 − dz² is −0.09, with z along the axis of Vzz. These counts move charge from anions to cations, so they compare only between sites with like neighbours, and to about 0.03 electron. A positive imbalance makes Vzz more positive, but uneven p orbitals, which aren't counted, often outweigh it.", "The isomer shift is against Ir metal, from the density at the nucleus by a straight line that is fitted to the measured shifts of 7 sites. So few sites make the known error itself unsure, and five of them are complex ions, which we calculated in salts of our own choice."]}, "run_times": {"this_property": ["r²SCAN single point with electric field gradients (8 atoms, 13×13×13 k-mesh): 65 s on 16 vCPUs (Intel Xeon).", "r²SCAN single point with electric field gradients on a coarser k-mesh as a check (8 atoms, 10×10×10 k-mesh): 2.6 min on 4 vCPUs (Intel Xeon).", "r²SCAN single point (8 atoms, 448 k-points): 48 s on 4 vCPUs (Intel Xeon).", "Together these used 31 vCPU-minutes."]}}